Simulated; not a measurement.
{"formula": "Sr2VMoO6", "space_group": "P2/m", "property": "electric field gradients and quadrupole couplings", "method": {"name": "r²SCAN+U (U = 1 eV on V and 2.7 eV on Mo)", "program": "our DFT code", "known_error": "In our tests on 74 crystals, none a known magnet or with a U, 83 quadrupole couplings lay typically 10% from the measured ones, but small ones can be far off, and in four salts with nearly degenerate d orbitals Fe's Mössbauer splittings were mostly 1.6 to 3 times too large."}, "notes": ["The gradients are for atoms at rest. Vzz is the tensor's principal value of largest size. A coupling is the size of eQVzz/h, for the isotope's tabulated quadrupole moment Q (Stone, IAEA, INDC(NDS)-0833, 2021). A site's number counts its element's sites in the structure's order.", "The gradients are those of the magnetic state, whose order, uneven filling of the orbitals or slight distortion can give a site a gradient or an asymmetry that the structure's symmetry forbids. Where it makes a site's atoms differ, the largest is given. An NQR line leaves out the hyperfine field of that order, which would split it.", "The remaining notes are on the crystal's structure and ground state.", "In r²SCAN+U, our DFT code puts Mo₂O₃, of which our lists have no measured sample, 0.2 eV per Mo below a mixture of Mo and MoO₂, with the metal at its fitted energy. VASP, whose U acts on other orbitals, puts it 0.1 eV above. So the energy of a reaction in which trivalent Mo changes its valence is unsure by a few tenths of an eV per Mo, which can bear on the energy above the hull.", "The gap in r²SCAN+U may be too narrow, but a U on Mo or W can also open a gap in a crystal that is really a metal.", "r²SCAN+U can choose the wrong magnetic order, or give one to a crystal that really has none.", "With a U, an order of the d orbitals can distort a crystal far more than it really does."], "caution": "Some of these results are doubtful; see the notes after them.", "values": {"sites": {"Sr1": {"Vzz_1e21_V_per_m2": 3.06, "asymmetry": 0.93, "isotope": "87Sr", "quadrupole_coupling_size_MHz": 22.6, "highest_NQR_line_MHz": 3.48}, "Sr2": {"Vzz_1e21_V_per_m2": -2.1, "asymmetry": 0.49, "isotope": "87Sr", "quadrupole_coupling_size_MHz": 15.5, "highest_NQR_line_MHz": 2.53}, "V": {"Vzz_1e21_V_per_m2": -6.62, "asymmetry": 0.12, "Vzz_axis": "towards a neighbouring O", "isotope": "51V", "quadrupole_coupling_size_MHz": 8.32, "highest_NQR_line_MHz": 1.78}, "Mo": {"Vzz_1e21_V_per_m2": 0.99, "asymmetry": 0.71, "isotope": "95Mo", "quadrupole_coupling_size_MHz": 0.529, "highest_NQR_line_MHz": 0.147}, "O1": {"Vzz_1e21_V_per_m2": 4.37, "asymmetry": 0.49, "isotope": "17O", "quadrupole_coupling_size_MHz": 2.71, "highest_NQR_line_MHz": 0.778}, "O2": {"Vzz_1e21_V_per_m2": 3.55, "asymmetry": 0.75, "isotope": "17O", "quadrupole_coupling_size_MHz": 2.19, "highest_NQR_line_MHz": 0.605}, "O3": {"Vzz_1e21_V_per_m2": 3.91, "asymmetry": 0.21, "isotope": "17O", "quadrupole_coupling_size_MHz": 2.42, "highest_NQR_line_MHz": 0.72}, "O4": {"Vzz_1e21_V_per_m2": -0.85, "asymmetry": 0.54, "isotope": "17O", "quadrupole_coupling_size_MHz": 0.525, "highest_NQR_line_MHz": 0.15}}}, "structure": {"cell": {"a": 5.544, "b": 3.973, "c": 5.547, "beta": 90.92}, "sites": [["Sr", "1a", 0, 0, 0], ["Sr", "1g", 0.5, 0, 0.5], ["V", "1e", 0.5, 0.5, 0], ["Mo", "1f", 0, 0.5, 0.5], ["O", "1c", 0, 0, 0.5], ["O", "1d", 0.5, 0, 0], ["O", "2n", 0.2398, 0.5, 0.2339], ["O", "2n", 0.256, 0.5, 0.7306]], "relaxed_in": "r²SCAN+U (U = 1 eV on V and 2.7 eV on Mo)", "starting_structure": "a calculated one from the Materials Project"}, "ground_state": {"method": "r²SCAN+U", "program": "our DFT code", "energy_above_hull_meV_per_atom": 18, "magnetic_order": "antiferromagnetic"}, "notes_on_the_results": {"notes": ["By Löwdin's projections, V's d orbitals hold 3.28 electrons, and dxy + dx²−y² − (dxz + dyz)/2 − dz² is −0.55, with z along the axis of Vzz. These counts move charge from anions to cations, so they compare only between sites with like neighbours, and to about 0.03 electron. A positive imbalance makes Vzz more positive, but uneven p orbitals, which aren't counted, often outweigh it.", "Where the asymmetry is near 1, Vzz's sign and axis say little.", "The remaining notes are on the crystal's structure and ground state.", "The crystal's relaxation began in space group Cmmm with 20 atoms in the primitive cell, and didn't keep that symmetry.", "Another structure of this formula, one built by analogy with a form of Sr₂MnMoO₆, in space group I4/m, lies 10 meV per atom below the crystal.", "The lowest calculated mixture of competing phases rests on the fitted energy of Mo, with which that metal's compounds are usually off by 0.1 eV for each of its atoms, and seldom by over 0.3. Alloys and other metal-rich compounds of Mo are left out in r²SCAN+U, and one of them might lower the mixture.", "Against the structure on which the magnetic orders were first compared, the lowest one's relaxation strains the crystal by up to 1.2% and shifts atoms by up to 0.11 Å.", "The electrons with a U may settle in several states, and this is the lowest that a search found in this cell."]}, "run_times": {"this_property": ["Our DFT code, r²SCAN+U single point with electric field gradients (40 atoms, 96 k-points, spin-polarised): 87 s on 16 vCPUs (Intel Xeon).", "Our DFT code, r²SCAN+U single point (40 atoms, 96 k-points, spin-polarised): 96 s on 16 vCPUs (Intel Xeon).", "Together these used 49 vCPU-minutes."]}}